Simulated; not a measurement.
{"formula": "Y(NH3)(BH4)3", "space_group": "Cmc2_1", "property": "one free layer's structure and bands, and the energy to peel it off the crystal", "method": {"name": "r²SCAN+rVV10", "program": "dft", "known_error": "In our tests its exfoliation energies lay within the wide scatter of measurements for three crystals and 35% under the one measurement for a fourth, the gaps of 11 monolayers were on average a fifth narrower than tunnelling spectra give on a substrate (which itself narrows them), and the ionisation energies of three dichalcogenides were within 0.15 eV of the usual values on a substrate, so that with the narrow gaps their affinities came out 0.4 to 0.6 eV too large, while wide-gap BN's ionisation energy was 1.5 eV too small."}, "notes": ["The layers touch through hydrogen atoms and may be held by hydrogen bonds, which hold none of the crystals in our tests.", "A layer's two faces differ, and the crystal's layers all point one way, so the free layer's energy includes that of the field across it, which the crystal lacks.", "Here k is in the reciprocal vectors of the layer's cell.", "The layer is polar, so its ionisation energies and affinities are for its lower face and then its upper one, by the heights in its structure.", "The layer's values leave out spin–orbit coupling.", "The shortest contact between the crystal's layers is H–H.", "The layer was relaxed with about 14 Å of vacuum between its images, keeping its symmetry, and wasn't tested for distortions or unstable vibrations. Its cell is converged to about 0.3% by its stress, with any steps made between relaxations in fixed cells.", "The space group and the ground state are the bulk crystal's, as are the sizes of the errors in the later notes, though their warnings about the method hold for the layer too.", "The remaining notes are on the crystal's structure and ground state.", "The gap in r²SCAN+rVV10 is typically 20 to 30% too narrow, by our tests."], "caution": "Some of these results are doubtful; see the notes after them.", "structure": {"free_layer": {"layer_group_in_its_standard_setting": "cm11", "cell": {"a": 5.504, "b": 5.504, "gamma": 91.5}, "columns": ["element", "x", "y", "height_Å"], "atoms": [["N", 0.2205, 0.2205, -2.753], ["H", 0.1608, 0.3699, -3.229], ["H", 0.3699, 0.1608, -3.229], ["H", 0.0888, 0.0888, -2.806], ["H", 0.3553, 0.673, -1.773], ["H", 0.673, 0.3553, -1.773], ["H", 0.5201, 0.9461, -0.813], ["H", 0.9461, 0.5201, -0.813], ["H", 0.1531, 0.8966, -0.725], ["H", 0.8966, 0.1531, -0.725], ["H", 0.3719, 0.6868, 0.27], ["H", 0.6868, 0.3719, 0.27], ["H", 0.0919, 0.0919, 1.332], ["H", 0.1831, 0.4334, 1.714], ["H", 0.4334, 0.1831, 1.714], ["H", 0.1856, 0.1856, 3.229], ["Y", 0.2904, 0.2904, -0.27], ["B", 0.3495, 0.7995, -0.77], ["B", 0.7995, 0.3495, -0.77], ["B", 0.2214, 0.2214, 2.075]], "relaxed_in": "r²SCAN+rVV10"}, "bulk_crystal": {"cell": {"a": 7.768, "b": 7.661, "c": 11.564}, "sites": [["N", "4a", 0, 0.2343, -0.0099], ["H", "4a", 0, 0.0854, 0.3421], ["H", "4a", 0, 0.1031, 0.9744], ["H", "4a", 0, 0.1653, 0.5079], ["H", "8b", 0.1052, 0.283, 0.9486], ["H", "8b", 0.1272, 0.2993, 0.3842], ["H", "8b", 0.1276, 0.0266, 0.1714], ["H", "8b", 0.1488, 0.4858, 0.5927], ["H", "8b", 0.1642, 0.4769, 0.7688], ["H", "8b", 0.2065, 0.2673, 0.674], ["Y", "4a", 0, 0.2939, 0.1988], ["B", "4a", 0, 0.21, 0.4087], ["B", "8b", 0.2231, 0.4259, 0.6766]], "relaxed_in": "r²SCAN+rVV10", "starting_structure": "a calculated one from the Materials Project"}}, "values": {"exfoliation_energy_meV_per_Å2": 30.4, "exfoliation_energy_meV_per_atom": 45, "exfoliation_energy_without_relaxing_the_layer_meV_per_Å2": 39.0, "layer_band_gap_eV": 4.72, "layer_gap_is_direct": null, "layer_least_direct_gap_eV": 4.73, "layer_least_direct_gap_at": "Γ", "layer_ionisation_energy_eV": [5.14, 9.26], "layer_electron_affinity_eV": [0.42, 4.54], "layer_step_in_vacuum_level_eV": 4.12, "layer_magnetic_order": "none", "layer_thickness_between_outermost_nuclei_Å": 6.46, "layer_strain_when_freed_percent": {"least": 0.3, "greatest": 1.5}, "layer_spacing_in_the_crystal_Å": 5.78, "shortest_contact_between_layers_Å": 2.09}, "ground_state": {"method": "r²SCAN+rVV10", "program": "dft", "energy_above_hull_meV_per_atom": 8, "magnetic_order": "none"}, "notes_on_the_results": {"notes": ["The layer's gap comes out indirect, with its valence top at a point near k = (0.33, −0.33) and its conduction bottom at Γ, but by under 0.1 eV, too little for the method to settle.", "The layer's gap in HSE06 isn't given, since that is set up only for a layer with a gap of its own whose two faces' vacuum levels differ by under 0.5 eV.", "The free layer's field may be why its gap is narrower than the crystal's. Its two edges would then lie towards opposite faces, and light might be only weakly absorbed between them. Neither was calculated."]}, "run_times": {"this_property": ["r²SCAN+rVV10 single point, 8 runs (40 atoms, 75 k-points): 8 to 17 s each on 16 vCPUs (AMD EPYC), summing to 90 s.", "r²SCAN+rVV10 single point, 2 runs (20 atoms, cell with vacuum): 12 s (16 k-points) and 17 s (25 k-points) on 4 vCPUs (AMD EPYC).", "r²SCAN+rVV10 relaxation in a fixed cell, 6 runs: from 11 s (20 atoms, 25 k-points, cell with vacuum, 5 steps) to 22 s (40 atoms, 75 k-points, 6 steps) on 16 vCPUs (AMD EPYC), summing to 96 s.", "r²SCAN+rVV10 single point with band energies, 2 runs (20 atoms, 16 k-points, cell with vacuum): 12 s (bands at 22 k-points) and 14 s (bands at 49 k-points) on 16 vCPUs (AMD EPYC).", "Together these used 58 vCPU-minutes."]}}